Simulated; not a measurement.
{"formula": "RbHPO3F", "space_group": "P2_1/c", "property": "spin–orbit splittings at the band edges", "method": {"name": "r²SCAN with spin–orbit coupling", "program": "dft", "known_error": "In our tests on 11 semiconductors with no atom heavier than tellurium, r²SCAN's split-off energies were typically 5% under the measured ones (in Carrier and Wei, arXiv:cond-mat/0403409), while its gaps are usually too narrow, and its spin splittings have had only one test against measurement (Sakano et al., arXiv:1205.3005)."}, "notes": ["The bands, and so the gap, were made self-consistent with spin–orbit coupling, with no atom moved.", "The crystal has an inversion, which with time reversal keeps every level twofold, so no band's spins are split.", "Coordinates of k are in the reciprocal axes of the conventional cell.", "The remaining notes are on the crystal's structure and ground state.", "The gap in r²SCAN is typically 20 to 30% too narrow, by our tests."], "caution": "The crystal's structure or ground state is in some doubt; see the notes after the results.", "structure": {"cell": {"a": 7.426, "b": 15.616, "c": 9.082, "beta": 126.22}, "sites": [["Rb", "4e", 0.0197, 0.0494, 0.2752], ["Rb", "4e", 0.316, 0.2038, 0.7534], ["H", "4e", 0.2111, 0.5947, 0.6072], ["H", "4e", 0.3464, 0.6191, 0.028], ["P", "4e", 0.1346, 0.7008, 0.7211], ["P", "4e", 0.4937, 0.0339, 0.2324], ["O", "4e", 0.0397, 0.2317, 0.3672], ["O", "4e", 0.1274, 0.6358, 0.8395], ["O", "4e", 0.1653, 0.6581, 0.5809], ["O", "4e", 0.2622, 0.5023, 0.6208], ["O", "4e", 0.3098, 0.0238, 0.6639], ["O", "4e", 0.5016, 0.1094, 0.3505], ["F", "4e", 0.3702, 0.7527, 0.3531], ["F", "4e", 0.4867, 0.5837, 0.4105]], "relaxed_in": "r²SCAN", "starting_structure": "a measured one from the Crystallography Open Database"}, "values": {"r²SCAN_gap_without_the_coupling_eV": 6.02, "r²SCAN_gap_with_the_coupling_eV": 6.02, "valence_top_at": "near k = (0.08, 0, 0.17)", "conduction_bottom_at": "Γ", "valence_spin_splitting_meV": 0, "valence_spin_splitting_coefficient_α_eV_Å": 0, "conduction_spin_splitting_meV": 0, "conduction_spin_splitting_coefficient_α_eV_Å": 0}, "ground_state": {"method": "r²SCAN", "program": "dft", "energy_above_hull_meV_per_atom": 0, "magnetic_order": "none"}, "notes_on_the_results": {"notes": ["Without the coupling, neither edge is a threefold level that lies clear of the other bands, so no split-off energy is given.", "The remaining notes are on the crystal's structure and ground state.", "Learned potentials relaxed some other structures of this formula and put them higher, and DFT didn't calculate them, so one may still be lower."]}, "run_times": {"this_property": ["r²SCAN+SOC single point with band energies (56 atoms, 12 k-points, with a search for the band edges over many further k-points): 47 s on 16 vCPUs (AMD EPYC)."]}}